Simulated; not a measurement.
{"formula": "MgFe2(PO4)2(OH)2·8H2O", "space_group": "P-1", "property": "Bader charges", "method": {"name": "r²SCAN+U (U = 2.5 eV on Fe), with Bader's analysis of the density", "program": "our DFT code", "known_error": "In our tests on over 100 crystals, our DFT code's and VASP's mean charges of an element differed by 0.01 e in the median, and by about 0.3 e at most, in perchlorates, where our DFT code's match a calculation with all the electrons."}, "notes": ["Sites are numbered by element in the order of the structure's list, and are given only where an element's atoms differ by 0.05 e or more.", "A Bader charge is not an oxidation state: in a salt it's usually smaller, and in an alloy it also counts how the atoms share the space.", "Our own script averages the atoms' charges, and gives any maximum of the density on a bond between two like atoms of a non-metal or metalloid to those atoms.", "The remaining notes are on the crystal's structure and ground state.", "In our tests on oxides, the gap in r²SCAN with a U missed measured ones by 0.5 eV on average, and was about as often too wide as too narrow.", "r²SCAN+U can choose the wrong magnetic order, or give one to a crystal that really has none."], "values": {"mean_charges_e": {"Mg": 1.79, "Fe": 2.03, "H": 0.63, "P": 3.88, "O": -1.39}, "charges_of_unlike_sites_e": {"O1": -1.28, "O2": -1.27, "O3": -1.51, "O4": -1.58, "O5": -1.52, "O6": -1.51, "O7": -1.27, "O8": -1.32, "O9": -1.23}, "mean_basin_volumes_Å3": {"Mg": 4.6, "Fe": 7.6, "H": 1.8, "P": 2.8, "O": 16.1}}, "structure": {"cell": {"a": 5.361, "b": 7.236, "c": 10.196, "alpha": 73.61, "beta": 78.71, "gamma": 68.05}, "sites": [["Mg", "1a", 0, 0, 0], ["Fe", "1f", 0.5, 0, 0.5], ["Fe", "1g", 0, 0.5, 0.5], ["H", "2i", 0.0861, 0.5972, 0.0919], ["H", "2i", 0.0859, 0.3102, 0.3137], ["H", "2i", 0.179, 0.5072, 0.7315], ["H", "2i", 0.2212, 0.6173, 0.9416], ["H", "2i", 0.3586, 0.9603, 0.7971], ["H", "2i", 0.4233, 0.6491, 0.1859], ["H", "2i", 0.4745, 0.9856, 0.1196], ["H", "2i", 0.4774, 0.4276, 0.2749], ["H", "2i", 0.4848, 0.6735, 0.4833], ["P", "2i", 0.0911, 0.93, 0.327], ["O", "2i", 0.0001, 0.5386, 0.6994], ["O", "2i", 0.077, 0.6902, 0.0022], ["O", "2i", 0.1675, 0.7163, 0.4263], ["O", "2i", 0.1829, 0.9059, 0.1786], ["O", "2i", 0.216, 0.9564, 0.657], ["O", "2i", 0.241, 0.0541, 0.3611], ["O", "2i", 0.3668, 0.2988, 0.4922], ["O", "2i", 0.3669, 0.9747, 0.8885], ["O", "2i", 0.4415, 0.4895, 0.8003]], "relaxed_in": "r²SCAN+U (U = 2.5 eV on Fe)", "starting_structure": "a measured one from the Crystallography Open Database"}, "ground_state": {"method": "r²SCAN+U", "program": "our DFT code", "energy_above_hull_meV_per_atom": 0, "magnetic_order": "antiferromagnetic"}, "run_times": {"this_property": ["Our DFT code, r²SCAN+U single point with Bader charges, stopped by an error (82 atoms, 60 k-points, spin-polarised): 3.6 min on 16 vCPUs (AMD EPYC).", "Our DFT code, r²SCAN+U single point with Bader charges (82 atoms, 60 k-points, spin-polarised): 3.8 min on 32 vCPUs (AMD EPYC).", "Together these used 3.0 vCPU-hours."]}}